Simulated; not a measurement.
{"formula": "Ca4As2S", "space_group": "I-42d", "property": "spin–orbit splittings at the band edges", "method": {"name": "r²SCAN with spin–orbit coupling", "program": "dft", "known_error": "In our tests on 11 semiconductors with no atom heavier than tellurium, r²SCAN's split-off energies were typically 5% under the measured ones (in Carrier and Wei, arXiv:cond-mat/0403409), while its gaps are usually too narrow, and its spin splittings have had only one test against measurement (Sakano et al., arXiv:1205.3005)."}, "notes": ["The bands, and so the gap, were made self-consistent with spin–orbit coupling, with no atom moved.", "The remaining notes are on the crystal's structure and ground state.", "The gap in r²SCAN is typically 20 to 30% too narrow, by our tests."], "caution": "Some of these results are doubtful; see the notes after them.", "values": {"r²SCAN_gap_without_the_coupling_eV": 2.02, "r²SCAN_gap_with_the_coupling_eV": 1.95, "valence_top_at": "Γ", "conduction_bottom_at": "Γ", "valence_spin_splitting_meV": 0, "valence_spin_splitting_coefficient_α_eV_Å": "under 0.05", "conduction_spin_splitting_meV": 0, "conduction_spin_splitting_coefficient_α_eV_Å": "under 0.05"}, "structure": {"cell": {"a": 8.803, "c": 8.877}, "sites": [["Ca", "16e", 0.0694, 0.1849, 0.3102], ["As", "8d", 0.3679, 0.25, 0.125], ["S", "4a", 0, 0, 0]], "relaxed_in": "r²SCAN", "starting_structure": "a calculated one from the Alexandria database"}, "ground_state": {"method": "r²SCAN", "program": "dft", "energy_above_hull_meV_per_atom": 17, "magnetic_order": "none"}, "notes_on_the_results": {"notes": ["Without the coupling, the valence edge at Γ has three levels within 338 meV. With it, the second pair of levels there lies 106 meV lower than the first, and the third 440 meV lower. The closest fit to one threefold level has a split-off energy of 209 meV. That doesn't count as a value, since levels so far apart may be unrelated, and fit by chance.", "Without the coupling, the conduction edge isn't a threefold level that lies clear of the other bands, so it gets no split-off energy.", "Spins at the valence edge: the band's two branches lie within 1 meV of each other. Near Γ they have no splitting that is linear in k, or one with a coefficient under 0.05 eV Å. The fit gives about 0.021, which is too small to be resolved here.", "Spins at the conduction edge: the band's two branches lie within 1 meV of each other. Near Γ they have no splitting that is linear in k, or one with a coefficient under 0.05 eV Å."]}, "run_times": {"this_property": ["r²SCAN+SOC single point with band energies (14 atoms, 3×3×3 k-mesh, with a search for the band edges over many further k-points): 48 s on 16 vCPUs (AMD EPYC)."]}}